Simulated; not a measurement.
{"formula": "CoBr2", "space_group": "P-3m1", "property": "relaxed structure and ground state", "method": {"name": "BEEF-vdW", "program": "VASP 6.6.1", "in_general": "The crystal is relaxed with density functional theory in VASP, a plane-wave PAW code, using BEEF-vdW, a nonlocal van der Waals functional that was trained on molecules, solids and surfaces, with spin. DFT starts from a learned potential's guess (PET-MAD or PET-OMat) where that lies near the starting structure, and from the starting structure too where the guess goes far. A few collinear magnetic orders are tried wherever a moment survives, and the relaxation keeps the starting symmetry unless such an order lowers it. All this is at 0 K, for perfectly ordered crystals, without zero-point energy, spin–orbit coupling or a Hubbard U. VASP gives the energies, forces and stresses, and our own optimiser moves the atoms and the cell, with the stress corrected for the finite cutoff."}, "structure": {"cell": {"a": 3.81, "c": 6.434}, "sites": [["Co", "1a", 0, 0, 0], ["Br", "2d", "1/3", "2/3", 0.2233]], "relaxed_in": "BEEF-vdW", "starting_structure": "a calculated one from the Materials Project", "before_relaxation": {"space_group": "P-3m1", "cell": {"a": 3.743, "c": 6.413}, "sites": [["Co", "1a", 0, 0, 0], ["Br", "2d", "1/3", "2/3", 0.222]]}}, "values": {"volume_Å3_per_atom": 26.96, "density_g_per_cm3": 4.49, "formation_energy_eV_per_atom": -0.362, "band_gap_eV": 0.67, "least_direct_gap_eV": 0.71, "magnetic_order": "antiferromagnetic", "net_spin_moment_μB_per_formula_unit": 0.0, "largest_atomic_spin_moment_μB": 2.5}, "measured": ["Measured at an unlisted temperature: a = 3.728 Å and c = 6.169 Å (Wilkinson et al., Physical Review, 1959; COD 9016149). The relaxed volume is 8.9% larger. Only the cell is compared, since that entry's coordinates are uncertain."], "notes_on_the_results": {"notes": ["Relaxed CoBr₂: space group P-3m1, 3 atoms in the primitive cell, 26.96 Å³ per atom, 4.49 g/cm³", "Neighbours: Co has 6 Br at 2.63 Å [CoBr₆ octahedron]. Br has 3 Co at 2.63 Å. The shortest Co–Co distance is 3.81 Å.", "The strongest bonds, judged by their lengths, form layers, and the shortest contact between those is Br–Br at 4.19 Å.", "Formation energy: −0.362 eV per atom, from ferromagnetic hcp Co (space group P6_3/mmc) and solid Br₂ (space group Cmce).", "Magnetism: antiferromagnetic, with no net moment. Spins are parallel out to 3.81 Å, and opposed in all of the Co–Co pairs at 6.43 Å and in none at 6.60 Å. The spins form alternating (001) layers, 6.4 Å apart. The moments within atomic spheres, whose radii are about 0.4 of each atom's shortest bond and so grow with it, are Co ±2.50, Br ±0.17 μB.", "This is the lowest state found from seven collinear starts. On the structure relaxed from parallel spins, rougher runs with fewer k-points give the states these energies in meV per Co, by the share of Co–Co pairs that are opposed: this order (none at 3.81 Å, all at 6.45 Å and none at 6.60 Å), −3.2; parallel, 0; 2/3 at 3.81 Å, all at 6.45 Å and 1/3 at 6.60 Å, +1.1; 2/3 at 3.81 Å, none at 6.45 Å and 1/3 at 6.60 Å, +1.7. With each relaxed and with the full k-points, this state lies 3.3 meV per Co below parallel spins. The list leaves out further states, from +5.5 up.", "Band gap (BEEF-vdW): 0.67 eV, indirect. The least direct gap is 0.71 eV. That is in the zone of the magnetic cell, which is twice as large as the crystal's primitive cell and folds its bands."]}, "run_times": {"this_calculation": ["VASP, BEEF-vdW single point, 10 runs: from 12 s (3 atoms, 144 k-points, light settings) to 3.4 min (12 atoms, 48 k-points, spin-polarised, light settings) on 16 vCPUs (AMD EPYC), summing to 12 min.", "The learned potential PET-OMat, finite-difference Hessian to precondition DFT's relaxation, 4 runs: from 9 s to 10 s (both of those: 3 atoms) on 4 vCPUs (AMD EPYC), summing to 37 s.", "VASP, BEEF-vdW relaxation, 4 runs (spin-polarised): from 1.9 min (3 atoms, 144 k-points, 3 steps) to 3.4 min (6 atoms, 144 k-points, 3 steps) on 16 vCPUs, summing to 10 min.", "VASP, BEEF-vdW single point with band energies (6 atoms, 144 k-points, bands at 142 k-points, spin-polarised): 4.1 min on 16 vCPUs (AMD EPYC).", "Together these used 6.9 vCPU-hours."]}}